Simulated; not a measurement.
{"formula": "CaSnS3", "space_group": "P2_1/c", "property": "electric field gradients and quadrupole couplings", "method": {"name": "r²SCAN+rVV10", "program": "dft", "known_error": "In our tests on 74 crystals, 83 quadrupole couplings of various elements lay typically 10% from the measured ones, and within 25% four times in five, though small ones can be far off."}, "notes": ["The gradients are for atoms at rest. Vzz is the tensor's principal value of largest size. A coupling is the size of eQVzz/h, for the isotope's tabulated quadrupole moment Q (Stone, IAEA, INDC(NDS)-0833, 2021). A site's number counts its element's sites in the structure's order.", "Spin–orbit coupling is left out, which can move the gradients at and beside Sn. In our tests it moved some heavy elements' by next to nothing, and Bi's in Bi₂Se₃ by over half.", "The remaining notes are on the crystal's structure and ground state.", "The gap in r²SCAN+rVV10 is typically 20 to 30% too narrow, by our tests."], "caution": "The crystal's structure or ground state is in some doubt; see the notes after the results.", "structure": {"cell": {"a": 10.145, "b": 7.551, "c": 7.131, "beta": 108.28}, "sites": [["Ca", "4e", 0.1549, 0.1132, 0.4146], ["Sn", "4e", 0.2683, 0.6494, 0.468], ["S", "4e", 0.0399, 0.7316, 0.9078], ["S", "4e", 0.3113, 0.1141, 0.823], ["S", "4e", 0.3701, 0.6079, 0.8268]], "relaxed_in": "r²SCAN+rVV10", "starting_structure": "a calculated one from the Alexandria database"}, "values": {"sites": {"Ca": {"Vzz_1e21_V_per_m2": 1.74, "asymmetry": 0.33, "isotope": "43Ca", "quadrupole_coupling_size_MHz": 1.71, "highest_NQR_line_MHz": 0.363}, "Sn": {"Vzz_1e21_V_per_m2": -11.3, "asymmetry": 0.37}, "S1": {"Vzz_1e21_V_per_m2": 14.1, "asymmetry": 0.38, "Vzz_axis": "towards a neighbouring Sn", "isotope": "33S", "quadrupole_coupling_size_MHz": 23.7, "highest_NQR_line_MHz": 12.1}, "S2": {"Vzz_1e21_V_per_m2": 16.5, "asymmetry": 0.05, "Vzz_axis": "towards a neighbouring Sn", "isotope": "33S", "quadrupole_coupling_size_MHz": 27.7, "highest_NQR_line_MHz": 13.8}, "S3": {"Vzz_1e21_V_per_m2": -14.1, "asymmetry": 0.72, "Vzz_axis": "at 86° to its shortest bond (to Sn)", "isotope": "33S", "quadrupole_coupling_size_MHz": 23.6, "highest_NQR_line_MHz": 12.8}}}, "ground_state": {"method": "r²SCAN+rVV10", "program": "dft", "energy_above_hull_meV_per_atom": 110, "magnetic_order": "none"}, "notes_on_the_results": {"notes": ["By Löwdin's projections, S1's p orbital along the axis of Vzz holds 1.36 electrons, and the two across it 1.74 each on average; S2's p orbital along the axis of Vzz holds 1.30 electrons, and the two across it 1.73 each on average; S3's p orbital along the axis of Vzz holds 1.78 electrons, and the two across it 1.41 each on average. These counts move charge from anions to cations, so they compare only between sites with like neighbours, and to about 0.03 electron. In our tests such counts followed large changes of a gradient, but not always those of about 10%.", "The remaining notes are on the crystal's structure and ground state.", "Another structure of this formula, one from the Materials Project in space group Pnma, lies 61 meV per atom below the crystal."]}, "run_times": {"this_property": ["r²SCAN+rVV10 single point with electric field gradients (20 atoms, 72 k-points): 14 s on 16 vCPUs (Intel Xeon).", "r²SCAN+rVV10 single point (20 atoms, 72 k-points): 15 s on 16 vCPUs (Intel Xeon).", "Together these used 7.7 vCPU-minutes."]}}